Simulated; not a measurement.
{"formula": "BaTi10O20", "space_group": "P-1", "property": "magnetic ground state among collinear orders", "method": {"name": "r²SCAN+U (U = 1.4 eV on Ti)", "program": "dft", "known_error": "On oxides and halides with a U in our tests, it told rightly whether a magnet has a net moment or is an antiferromagnet in 158 of 184, missed measured ordered moments by 0.3 μB on average, and gave an order to 10 of 11 that really have none. Its competing phases and elements may have used any of our builds. Put on one zero, their energies agreed within 0.13 meV per atom in nine of ten, but about one magnetic run in fifty ended in another state."}, "notes": ["The moments are spins alone, and a site's is that within a sphere whose radius is about 0.4 of its atom's shortest bond.", "A label such as Ti1 counts that element's sites, in the structure's order.", "A U can give moments to a compound with one d electron that really has none, as it does the metal SrVO₃, and VO₂, whose ions really pair."], "caution": "Some of these results are doubtful; see the notes after them.", "structure": {"cell": {"a": 8.441, "b": 10.354, "c": 10.372, "alpha": 88.41, "beta": 68.31, "gamma": 67.2}, "sites": [["Ba", "2i", 0.0015, 0.3004, 0.2927], ["Ti", "2i", 0.1788, 0.2141, 0.6827], ["Ti", "2i", 0.1799, 0.8092, 0.2805], ["Ti", "2i", 0.18, 0.6044, 0.0819], ["Ti", "2i", 0.1893, 0.3984, 0.8898], ["Ti", "2i", 0.1898, 1.0009, 0.4856], ["Ti", "2i", 0.4757, 0.4508, 0.2647], ["Ti", "2i", 0.4762, 0.05, 0.8672], ["Ti", "2i", 0.4819, 0.8449, 0.6637], ["Ti", "2i", 0.4913, 0.6403, 0.457], ["Ti", "2i", 0.4927, 0.2476, 0.0659], ["O", "2i", 0.0407, 0.6123, 0.9684], ["O", "2i", 0.0453, 0.0088, 0.3675], ["O", "2i", 0.0422, 0.4077, 0.7626], ["O", "2i", 0.0465, 0.2023, 0.5625], ["O", "2i", 0.0431, 0.8049, 0.1728], ["O", "2i", 0.2946, 0.4006, 0.0346], ["O", "2i", 0.2957, 0.7992, 0.4228], ["O", "2i", 0.3014, -0.0001, 0.6172], ["O", "2i", 0.3044, 0.191, 0.8107], ["O", "2i", 0.2968, 0.6063, 0.221], ["O", "2i", 0.3515, 0.524, 0.4781], ["O", "2i", 0.3547, 0.3112, 0.2664], ["O", "2i", 0.3603, 0.1189, 0.0639], ["O", "2i", 0.3656, 0.7162, 0.6642], ["O", "2i", 0.3657, 0.9173, 0.8623], ["O", "2i", 0.3647, 0.444, 0.7322], ["O", "2i", 0.3653, 0.0459, 0.3329], ["O", "2i", 0.3711, 0.2434, 0.5314], ["O", "2i", 0.368, 0.6458, 0.9383], ["O", "2i", 0.3736, 0.8437, 0.1349]], "relaxed_in": "r²SCAN+U (U = 1.4 eV on Ti)", "starting_structure": "a calculated one from the Materials Project"}, "values": {"magnetic_order": "ferromagnetic", "kind_of_order_is_decided_in_this_method": false, "net_moment_μB_per_formula_unit": 2.0, "magnetisation_T": 0.061, "site_moments_μB": {"Ti1": 0.05, "Ti3": 0.08, "Ti4": 0.55, "Ti6": 0.53, "Ti9": 0.07, "Ti10": 0.08}, "list_of_orders": [{"order": "spins opposed in all of the Ti4–Ti4 pairs at 3.09 Å, none of the Ti6–Ti6 pairs at 5.21 Å and none of the Ti4–Ti6 pairs at 8.13 Å", "energy_meV_per_magnetic_atom": -0.9}, {"order": "spins opposed in all of the Ti4–Ti4 pairs at 3.09 Å, none of the Ti6–Ti6 pairs at 5.21 Å and all of the Ti4–Ti6 pairs at 8.13 Å", "energy_meV_per_magnetic_atom": -0.8}, {"order": "spins opposed in all of the Ti4–Ti4 pairs at 3.09 Å, all of the Ti6–Ti6 pairs at 5.21 Å and none of the Ti4–Ti6 pairs at 8.13 Å", "energy_meV_per_magnetic_atom": -0.7}, {"order": "parallel spins", "energy_meV_per_magnetic_atom": 0}]}, "ground_state": {"method": "r²SCAN+U", "program": "dft", "energy_above_hull_meV_per_atom": 11}, "notes_on_the_results": {"notes": ["By their coarse meshes of k-points, the list's energies can be several meV off.", "The lowest orders that were compared lie within 1 meV per magnetic atom of each other, so in this method the crystal would order only below about 10 K, if at all, unless other pairs of spins couple more strongly.", "The magnetic order is undecided, since the lowest states are too close to rank with confidence. One of them has opposed spins and no net moment, and the values are for another.", "No state is clearly lower than this one, of those found from 35 collinear starts. The list's distances and energies, per magnetic atom, are from rougher runs with fewer k-points, on the structure relaxed from parallel spins. With the full k-points, and relaxed only where that promised a gain, the best other state lies 0.9 meV per magnetic atom lower. That is so slight that parallel spins are shown by convention. The gap depends on the order: in r²SCAN+U and on the same k-points, another state, with opposed spins and no net moment, has a gap that is 0.08 eV wider. The list leaves out further states, from −0.7 up. The atoms that count as magnetic here are 1/5 of the Ti.", "The electrons with a U may settle in several states, and this is the lowest that a search found in this cell."]}}